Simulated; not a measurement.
{"formula": "C11H19Cl2FeN2PS", "space_group": "P-1", "property": "band gap", "method": {"name": "HSE06, without phonons or spin–orbit coupling", "program": "dft", "known_error": "In our tests on 44 magnetic insulators of 3d metals, HSE06 missed the measured gap, mostly an edge of absorption, by 0.7 eV on average, and was usually too wide."}, "notes": ["The least direct gap is taken within one spin.", "Excitations within a partly filled d shell can absorb light far below this gap.", "Coordinates of k are in the reciprocal axes of the conventional cell.", "The remaining notes are on the crystal's structure and ground state.", "r²SCAN+rVV10 can choose the wrong magnetic order, or give one to a crystal that really has none."], "caution": "The crystal's structure or ground state is in some doubt; see the notes after the results.", "structure": {"cell": {"a": 8.198, "b": 10.02, "c": 10.067, "alpha": 85.21, "beta": 69.88, "gamma": 82.39}, "sites": [["N", "2i", 0.0865, 0.2989, 0.2873], ["N", "2i", 0.2828, 0.4201, 0.3398], ["H", "2i", 0.038, 0.6917, 0.7166], ["H", "2i", 0.0284, 0.8726, 0.8665], ["H", "2i", 0.0366, 0.2555, 0.6356], ["H", "2i", 0.0205, 0.9624, 0.3894], ["H", "2i", 0.0485, 0.8779, 0.099], ["H", "2i", 0.1086, 0.4701, 0.6925], ["H", "2i", 0.0644, 0.2814, 0.9684], ["H", "2i", 0.1271, 0.8903, 0.6021], ["H", "2i", 0.1316, 0.4226, 0.0214], ["H", "2i", 0.158, 0.0359, 0.6723], ["H", "2i", 0.2198, 0.968, 0.9876], ["H", "2i", 0.2393, 0.3627, 0.8498], ["H", "2i", 0.2552, 0.7489, 0.4008], ["H", "2i", 0.2367, 0.883, 0.1444], ["H", "2i", 0.3643, 0.1537, 0.9436], ["H", "2i", 0.4228, 0.4113, 0.0567], ["H", "2i", 0.4465, 0.5357, 0.3854], ["H", "2i", 0.4336, 0.7393, 0.9674], ["H", "2i", 0.4718, 0.6492, 0.1148], ["Fe", "2i", 0.4577, 0.2549, 0.3644], ["C", "2i", 0.0137, 0.5355, 0.3246], ["C", "2i", 0.0586, 0.9765, 0.6658], ["C", "2i", 0.0555, 0.6549, 0.3561], ["C", "2i", 0.0548, 0.0652, 0.185], ["C", "2i", 0.1314, 0.419, 0.3162], ["C", "2i", 0.1466, 0.9422, 0.0978], ["C", "2i", 0.1778, 0.3316, 0.9604], ["C", "2i", 0.2141, 0.6576, 0.378], ["C", "2i", 0.3147, 0.2423, 0.0091], ["C", "2i", 0.3219, 0.5386, 0.3692], ["C", "2i", 0.4676, 0.3202, 0.9962], ["P", "2i", 0.2159, 0.1727, 0.1888], ["S", "2i", 0.3894, 0.0731, 0.2705], ["Cl", "2i", 0.2858, 0.6663, 0.766], ["Cl", "2i", 0.3976, 0.2266, 0.5981]], "relaxed_in": "r²SCAN+rVV10", "starting_structure": "a measured one from the Crystallography Open Database"}, "values": {"band_gap_eV": 3.3, "gap_type": "indirect, but nearly direct", "valence_top_at": "zone-boundary point k = (0.5, 0.5, 0.5)", "conduction_bottom_at": "zone-boundary point k = (0, 0.5, 0.5)", "least_direct_gap_eV": 3.31, "least_direct_gap_at": "zone-boundary point k = (0, 0.5, 0.5)"}, "ground_state": {"method": "r²SCAN+rVV10", "program": "dft", "energy_above_hull_meV_per_atom": 127, "band_gap_eV": 1.17, "magnetic_order": "ferromagnetic", "kind_of_order_is_decided_in_this_method": false}, "notes_on_the_results": {"notes": ["Both edges belong to the minority spin.", "The remaining notes are on the crystal's structure and ground state.", "The magnetic order is undecided, since the lowest states are too close to rank with confidence."]}, "run_times": {"this_property": ["HSE06 single point with band energies (74 atoms, 12 k-points, bands at 6 k-points, spin-polarised): 1.9 min on 32 vCPUs (Intel Xeon)."]}}